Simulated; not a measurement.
{"formula": "ScMnFeB2", "space_group": "I-4m2", "property": "magnetocrystalline anisotropy and orbital moments", "method": {"name": "r²SCAN with spin–orbit coupling, in the projected form, by second variation, summed by tetrahedra", "program": "dft", "known_error": "On 20 ferromagnetic metals in our tests, given their measured structures and orders, it had the measured easy direction for 16 and the anisotropy constant within a factor of two for 10, but another order can reverse its sign. r²SCAN has no unique form for spins that can tilt. On 60 random magnets with small cells, in the DFT code but with smearing, older PAW data and coarser k-meshes, the spin–orbit part in its multicollinear form, which we trust less, differed from the projected form's by a median of 21%, and had the other sign for 6. In the projected form, second variation came within 10% of self-consistent runs for 56 of the 58 of those that had both."}, "notes": ["In the calculated order, spins are parallel out to 3.41 Å, and opposed in all of the Fe–Mn pairs at 4.56 Å and in none of the Fe–Fe pairs at 4.83 Å. The real crystal's pattern can be another.", "The anisotropy is for 0 K, and includes the dipolar energy. We haven't tested the orbital moments against measurements.", "The remaining notes are on the crystal's structure and ground state.", "r²SCAN puts the magnetic metals Cr, Fe and Co too low in energy beside many of their compounds, so one that has been made can seem unstable, most of all where that element is among its competing phases.", "r²SCAN can give a metal moments that are too large, or that the real one lacks, and can choose the wrong order."], "values": {"anisotropy_constant_MJ_per_m3": 0.83, "anisotropy_energy_meV_per_magnetic_atom": 0.14, "easy_axis": "c", "direction_is_clear_of_the_k_point_error": true, "orbital_moments_μB": {"spins along c": {"Mn": 0.014, "Fe": 0.037}, "spins along a": {"Mn": 0.009, "Fe": 0.031}}}, "structure": {"cell": {"a": 3.413, "c": 9.125}, "sites": [["Sc", "2a", 0, 0, 0], ["Mn", "2c", 0, 0.5, 0.25], ["Fe", "2d", 0, 0.5, 0.75], ["B", "4e", 0, 0, 0.3992]], "relaxed_in": "r²SCAN", "starting_structure": "a calculated one from the Alexandria database"}, "ground_state": {"method": "r²SCAN", "program": "dft", "energy_above_hull_meV_per_atom": 66, "magnetic_order": "antiferromagnetic"}, "notes_on_the_results": {"notes": ["Spin–orbit coupling is added to the collinear state by second variation. In r²SCAN the spin moments within atomic spheres are Mn ±2.15, Fe ±1.87, B ±0.10 μB. The magnetic atoms are taken to be those of Mn and Fe.", "The easy axis is c. Spins at right angles to it, along a, cost 0.137 meV per magnetic atom more, so K = 0.83 MJ/m³, to within about 0.03 from the k-points and how they are summed.", "In meV per magnetic atom, the energy along a less that along c is made of +0.244 from spin–orbit coupling in second variation with smearing, +0.000 from removing the smearing and −0.106 from the dipolar fields between the atoms (without a sample's shape). Half the change in each element's spin–orbit energy is Sc +0.008, Mn +0.076, Fe +0.159, B +0.001. That splits what two elements cause together equally between them, and would add up to the first part if second order were exact.", "Orbital moments are means over a site's atoms, projected on orthogonalised (Löwdin) atomic orbitals, in second variation, and positive where parallel to the atom's spin.", "The dipolar part is summed over the spin density of the run without spin–orbit coupling. It leaves out each atom's field on itself, taking an atom to be all the points that lie nearest to it.", "In its projected form, r²SCAN sees the spin density only along the direction that is being tested, so a tilt of the spins away from that direction has no exchange field.", "The finest k-mesh has 1,728 points. The directions' energies are summed on it by tetrahedra, which have no smearing but converge more slowly with the k-mesh. The density, the spin and orbital moments and the elements' shares have a Gaussian smearing of 0.1 eV. The PAW data and the cutoff, of 561 eV, are the defaults of the DFT code."]}, "run_times": {"this_property": ["r²SCAN single point (20 atoms, 216 k-points, spin-polarised): 21 s on 8 vCPUs (Intel Xeon).", "NumPy and SciPy, dipolar sum over the spin density: 7 s on 8 vCPUs (Intel Xeon).", "r²SCAN single point with force-theorem magnetic anisotropy, continued from the converged state (20 atoms, 216 k-points, 1,728-point k-mesh for the non-self-consistent bands, spin-polarised): 4.9 min on 8 vCPUs (Intel Xeon).", "Together these used 43 vCPU-minutes."]}}